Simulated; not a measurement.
{"material": "amorphous Si₅₈Y₃₇Al₅ oxynitride with 44% N", "nominal_atomic_percent": {"Al": 2.03, "N": 26.17, "O": 33.3, "Si": 23.51, "Y": 15.0}, "how_its_cells_were_made": "The learned potential PET-MAD-S 1.6 cooled 6 melts of about 99 atoms (starting temperature 3800 to 4300 K) at 84 to 94 K/ps, with its pressure corrected to DFT's, to 45% of their starting temperature, and then to 300 K in a few ps. VASP, in r²SCAN+rVV10 without spin, then relaxed each glass's atoms and volume at 0 K. Springs kept the hot anions from pairing. So fast a quench leaves more disorder than a real glass has, and the composition may really crystallise or unmix.", "cell": "Number 4 of 6. One cell's values scatter about the glass's.", "atoms_in_the_cell": {"Al": 2, "N": 25, "O": 32, "Si": 22, "Y": 15}, "structure": {"method": "A learned potential's quench, last relaxed in r²SCAN+rVV10 by our DFT code.", "cubic_cell_side_angstrom": 10.756, "positions_angstrom": {"Al": [[8.62, 2.12, 1.87], [4.33, 4.09, 8.79]], "N": [[5.67, 4.55, 7.44], [3.52, 1.5, 6.35], [6.33, 0.19, 1.0], [9.28, 5.73, 0.05], [2.11, 7.84, 1.37], [2.7, 10.0, 3.34], [5.61, 6.68, 3.39], [8.95, 0.32, 2.16], [3.7, 2.44, 9.18], [8.17, 5.86, 3.75], [4.7, 8.8, 1.83], [3.63, 0.72, 1.09], [9.08, 0.82, 9.53], [0.95, 10.69, 1.39], [10.66, 8.8, 2.85], [3.42, 5.54, 0.81], [0.63, 3.24, 0.5], [5.93, 6.51, 0.58], [0.89, 5.22, 2.34], [1.96, 3.49, 7.16], [3.61, 5.73, 8.43], [10.29, 8.4, 0.29], [7.19, 8.26, 5.19], [0.96, 5.87, 10.29], [7.44, 8.23, 2.36]], "O": [[10.21, 7.37, 8.56], [4.75, 6.88, 5.96], [1.93, 2.22, 2.68], [2.06, 8.14, 8.91], [6.24, 1.9, 6.73], [9.85, 3.61, 9.29], [3.96, 4.9, 4.49], [7.53, 3.12, 8.59], [5.62, 10.67, 5.21], [7.91, 8.11, 9.65], [0.52, 3.33, 4.89], [4.98, 2.36, 4.4], [5.47, 4.3, 10.18], [1.86, 7.43, 6.4], [4.63, 9.57, 10.02], [9.98, 2.96, 2.67], [8.56, 9.21, 7.34], [7.99, 2.76, 0.34], [3.6, 9.31, 7.06], [1.53, 1.11, 8.4], [8.03, 6.52, 7.61], [10.55, 4.9, 6.86], [5.64, 7.29, 8.29], [0.22, 0.4, 4.11], [3.12, 7.49, 3.88], [0.97, 9.71, 6.9], [9.85, 8.0, 5.43], [7.54, 2.26, 3.29], [10.1, 2.21, 6.78], [8.63, 10.58, 5.18], [5.43, 3.89, 1.84], [7.78, 3.82, 5.85]], "Si": [[10.43, 10.52, 2.71], [10.54, 4.5, 10.5], [4.91, 6.09, 7.43], [4.27, 6.46, 4.42], [10.36, 6.98, 10.18], [5.92, 7.57, 1.87], [8.69, 2.45, 9.6], [4.82, 10.2, 0.74], [0.72, 3.49, 2.16], [0.74, 8.9, 1.33], [3.19, 8.57, 2.6], [1.88, 6.0, 1.14], [2.77, 2.05, 7.75], [8.62, 9.03, 5.64], [0.41, 3.44, 6.52], [2.16, 8.71, 7.42], [4.98, 5.1, 0.84], [2.39, 0.53, 2.28], [7.2, 7.26, 3.82], [8.66, 7.85, 8.27], [6.83, 3.36, 7.12], [5.05, 1.36, 5.7]], "Y": [[5.41, 2.18, 0.33], [9.57, 6.75, 2.24], [1.5, 5.9, 7.92], [8.3, 9.96, 0.19], [9.44, 1.94, 4.64], [2.81, 3.06, 4.82], [1.15, 8.96, 4.8], [6.92, 10.53, 3.29], [5.6, 9.02, 6.76], [10.3, 0.33, 7.76], [3.87, 7.52, 10.01], [6.33, 4.06, 3.84], [7.2, 5.75, 9.62], [8.98, 5.83, 5.8], [1.86, 1.58, 10.46]]}}, "density": {"method": "The volume that VASP's r²SCAN+rVV10 gave after the learned potential's quench.", "known_error": "It was 4% from the measured density (root mean square) in 45 oxide glasses and dense films.", "g_per_cm3": 3.83}, "thermal_conductivity": {"method": "Calculated by the harmonic theory of Allen and Feldman, in r²SCAN+rVV10 without spin, by our plane-wave PAW DFT code. That relaxed the cell's atoms again at its volume, to 0.003 eV/Å, and found its force constants by perturbation theory, at 500 eV and Γ. They were interpolated to 4×4×4 wavevectors, with the long-ranged forces of the Born charges. A mode's diffusivity sums its couplings to the others by the heat flux, and we gave that sum's delta function a Gaussian's standard deviation of 1.5 meV, which is four spacings of the lower half of the modes. The modes have Bose–Einstein statistics, and the structure is frozen at every temperature. Anharmonicity, the long free paths of sound waves, any electrons' heat and a film's interfaces are left out.", "known_error": "It usually reads low, and it failed its check on films. For about 55 bulk oxide glasses at room temperature, it gave a median 0.8 of the measured value, and 0.65 to 1.1 for eight in ten. About a quarter of those were measured as diffusivities, which we multiplied by our own heat capacities. For 19 oxide and nitride films the median was 0.8 too, but that range was 0.5 to 1.6, and it predicted the changes between one laboratory's films no better than assuming none. In–Zn and In–Ga–Zn oxides read 0.45 to 0.75, and no oxide of Hf or Zr could be checked. Other temperatures are nearly unchecked, and the cold values can be much lower still, as Si₃N₄'s was at 100 K.", "at_300_k_w_per_m_k": 0.805, "along_x_y_and_z_at_300_k_w_per_m_k": [0.832, 0.772, 0.812], "by_temperature_w_per_m_k": {"100 K": 0.398, "150 K": 0.553, "200 K": 0.664, "250 K": 0.745, "300 K": 0.805, "400 K": 0.886, "500 K": 0.935, "600 K": 0.966}}, "dielectric_response": {"method": "Perturbation theory in r²SCAN+rVV10 by our DFT code, on a shifted 2×2×2 mesh, with the ions' part from the harmonic modes at Γ. One soft mode can dominate that part in a cell.", "known_error": "These weren't themselves checked against measurements. In 356 oxide cells both constants were a median 2% above those of a method in VASP, whose static constant erred by about 25% against measured oxides. That one was 1.6 to 1.8 times too high for five of nine films with much La or Zr, and only 0.4 to 0.6 of the four highest measured constants, those of Nb₂O₅, SrTa₂O₆, LaLuO₃ and a bismuth borate.", "electronic_dielectric_constant": 3.73, "static_dielectric_constant": 11.9, "mean_born_charges_e": {"Al": 2.61, "N": -2.46, "O": -2.1, "Si": 3.08, "Y": 3.7}}, "run_times": ["r²SCAN+rVV10 relaxation, perturbation theory with a field and Allen–Feldman sums in our DFT code (96 atoms): 391 s on 16 vCPUs (AMD EPYC)."]}